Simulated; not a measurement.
{"material": "amorphous Si₂N₂O", "defect": "Pd in place of Si", "method": "These results are calculated by density functional theory, in the hybrid HSE06 unless a key names another functional. The film is modelled by 6 periodic cells, with no surface, which were chosen from 32 for a low energy, a wide gap and few dangling bonds. First the learned potential PET-MAD-S 1.6 quenched 1 from the melt at about 60 K/ps, with springs to keep hot anions from pairing; learned NEP potentials quenched 5 from the melt at about 4 K/ps and a chosen density, with springs against gas molecules, and the learned PET-MAD-S 1.6 annealed those. r²SCAN then aged each by keeping whichever of over 100 local disturbances lowered it, and r²SCAN+rVV10 relaxed it to zero stress. Plain r²SCAN then relaxed its atoms once more. Each site is a random Si atom of a cell. The film only relaxes about the defect, and isn't melted or annealed with it, so an impurity that was there during growth may be bonded otherwise. Our plane-wave PAW DFT code relaxed each charge at fixed volume and spin, first in r²SCAN (500 eV) from distorted starts and from the neighbouring charges' structures, and then in HSE06 (450 eV) from the best of those, at the k-point (¼, ¼, ¼), with Γ too for the band edges. Spin–orbit coupling and zero-point motion are left out. Charged cells have Kumagai and Oba's correction, and vertical levels that of Gake et al., both in our own code, with the film's dielectric constants from perturbation theory in r²SCAN, at Γ in one to three of its cells.", "known_error": "In our tests, mostly on vacancies, H and main-group guests in oxides and nitrides, a site's thermodynamic level in HSE06 moved by 0.05 eV in VASP at the same structures (root mean square), by 0.2 in a cell four times as large, and by 0.2 with 60% more starts, which moved a mean of six sites by 0.1. Most hardly moved, and a few by 1 eV or more. Those starts moved HSE06's vertical levels by 0.4 eV, and formation energies in both HSE06 and r²SCAN by 0.2, apart from two sites in Si₃N₄. Where we compared them, HSE06's gaps of such cells lay from about 1.5 eV under measured ones (SiO₂ and AlN) to about 1 over (Nb₂O₅), so whether a level near an edge is in a real film's gap isn't settled.", "check_against_measurements": "We found no measured level of an identified defect in an amorphous nitride. In HSE06, eleven vertical levels in amorphous oxides were 0.9 eV from measured absorption, photoemission and detrapping energies (root mean square), which misses our bar of 0.6, though an absorption also has the attraction that these leave out. The error in a change was 1.2 eV, against 2.1 for predicting none. HSE06's thermodynamic levels in two silicate glasses failed against redox potentials in melts: under 80% of pairs were in order, and changes were worse than predicting none. A melt compensates each charge and these cells don't, and the errors follow the defect's charge, by about 1 eV for each unit.", "definitions": "A level is the Fermi level at which two relaxed charges are equal in energy, whatever barrier lies between them. A vertical level keeps the atoms of its first charge, and has no attraction between electron and hole. Each method's edges are its own highest filled and lowest empty levels of the same cell with nothing added. They can be tail states, and they and the film's own traps can lie on the miscoordinated atoms that a fast quench leaves. U is the level at which a charge gains an electron less that at which it loses one. It is given only at sites where every carrier is on or beside the defect, and the spin on the Pd changes in both steps with no bond between anions made or broken, so its mean needn't be the difference of the mean levels. A carrier counts as spread if under about half of it lies in a sphere of 15 atoms' volume. So small a cell can't hold a shallow, hydrogen-like state. A state with no unpaired electron is spin-restricted. Each method has its own state of each charge, which is the lowest that it found, except that one with a spread carrier has to be 0.7 eV lower to count, and one with a carrier trapped elsewhere 0.5 eV. Charges that weren't tried can be lower, as the film itself can trap further carriers. A bond is any contact within 0.45 Å of the covalent radii's sum that no third atom bridges at over 80°. Formation energies have the Fermi level at the method's own valence edge, and exchange atoms with fcc Pd and Si. They leave out what the glass itself gained, where undoing the defect shows a gain. If the Pd held all the change, its formal valence would be the charge plus 4. An atom's spin or share is that in its Voronoi cell.", "charges_tried": ["+1", "0", "−1", "−2"], "charges_left_out_as_too_large_for_the_cell": ["−3", "−4"], "site": "3 of 6", "place_angstrom": [8.14, 5.13, 6.73], "bonds_of_the_Si_that_was_there_in_r2scan": "O at 1.65, N at 1.71, N at 1.74, N at 1.79 Å", "the_host_cells_atoms_by_number_of_bonds_in_r2scan": {"N": {"2": 1, "3": 42, "4": 1}, "O": {"2": 22}, "Si": {"4": 44}}, "structure_before_relaxing_made_from_the_r2scan_host": {"lattice_angstrom": [[10.882, 0.043, 0.028], [0.043, 10.531, -0.112], [0.028, -0.112, 10.928]], "positions_angstrom": {"N1": [3.54, 1.75, 7.59], "N2": [4.37, 1.35, 4.31], "N3": [6.91, 5.54, 5.62], "N4": [8.77, 7.48, 9.7], "N5": [7.25, 0.51, 3.97], "N6": [9.35, 7.92, 1.51], "N7": [2.83, 6.59, 3.69], "N8": [6.58, 8.0, 3.61], "N9": [4.87, 3.47, 5.88], "N10": [1.33, 0.74, 10.61], "N11": [2.66, 8.43, 6.0], "N12": [3.5, 10.51, 1.54], "N13": [9.22, 5.3, 0.28], "N14": [0.47, 10.29, 5.78], "N15": [8.69, 10.05, 10.65], "N16": [6.85, 6.48, 1.31], "N17": [10.92, 7.11, 3.71], "N18": [3.89, 5.09, 1.37], "N19": [2.04, 6.16, 10.32], "N20": [1.95, 9.88, 8.11], "N21": [6.34, 1.31, 6.62], "N22": [5.47, 5.63, 9.98], "N23": [1.88, 7.98, 1.6], "N24": [10.77, 5.55, 8.6], "N25": [2.93, 4.0, 3.85], "N26": [4.69, 7.68, 1.34], "N27": [8.09, 1.67, 8.77], "N28": [4.8, 7.43, 5.56], "N29": [6.72, 2.89, 4.08], "N30": [7.58, 9.65, 8.17], "N31": [2.05, 2.85, 5.73], "N32": [10.25, -0.04, 8.55], "N33": [5.35, 5.42, 3.75], "N34": [8.02, 5.11, 8.52], "N35": [9.54, 5.86, 6.01], "N36": [0.86, 2.49, 1.92], "N37": [0.3, 8.65, 10.29], "N38": [3.69, 9.12, 3.49], "N39": [1.55, 3.73, 10.6], "N40": [7.3, 3.44, 10.73], "N41": [10.88, 4.27, 4.09], "N42": [4.73, 9.72, 7.41], "N43": [5.84, 3.13, 8.7], "N44": [8.96, 3.05, 2.29], "O45": [6.29, 0.71, 10.39], "O46": [0.34, 7.77, 7.07], "O47": [1.95, 0.72, 3.89], "O48": [6.03, 8.27, 9.91], "O49": [2.86, 8.91, 10.51], "O50": [10.34, 1.63, 4.09], "O51": [3.95, 7.26, 8.25], "O52": [1.28, 5.48, 6.0], "O53": [9.19, 1.22, 6.46], "O54": [0.64, 2.01, 7.7], "O55": [7.22, 1.41, 1.57], "O56": [8.78, 5.78, 3.1], "O57": [8.95, 8.87, 4.18], "O58": [8.04, 3.49, 6.53], "O59": [10.03, 2.57, 10.71], "O60": [1.28, 5.42, 1.89], "O61": [6.84, 9.31, 5.75], "O62": [6.55, 7.17, 7.9], "O63": [6.74, 9.43, 1.44], "O64": [3.84, 0.51, 9.84], "O65": [0.08, 9.72, 2.98], "O66": [2.2, 4.15, 8.12], "Si67": [9.97, 5.73, 4.25], "Si68": [1.35, 4.88, 9.32], "Si69": [1.69, 7.78, 10.83], "Si70": [1.44, 6.79, 2.74], "Si71": [4.1, 8.18, 6.9], "Si72": [7.39, 8.16, 8.93], "Si73": [6.05, 1.45, 4.75], "Si74": [6.26, 7.97, 1.94], "Si75": [8.88, 3.58, 0.58], "Si76": [2.27, 5.05, 0.65], "Si77": [10.57, 2.9, 3.01], "Si78": [2.83, 0.15, 0.1], "Si79": [5.19, 6.1, 0.76], "Si80": [2.08, 2.7, 7.38], "Si81": [3.43, 8.73, 1.81], "Si82": [6.05, 4.27, 4.82], "Si83": [6.04, 6.73, 4.68], "Si84": [7.97, 2.02, 7.12], "Si85": [0.76, 10.09, 9.39], "Si86": [3.78, 5.25, 3.12], "Si87": [1.28, 9.05, 6.69], "Si88": [0.08, 6.16, 6.92], "Si89": [3.43, 7.88, 4.6], "Si90": [3.47, 0.17, 8.29], "Si91": [5.33, 7.04, 9.05], "Si92": [7.73, 2.02, 2.98], "Si93": [10.62, 0.82, 7.11], "Si94": [6.78, 2.12, 9.77], "Si95": [1.5, 4.24, 4.89], "Si96": [6.36, 10.09, 7.05], "Si97": [6.67, 4.49, 9.46], "Si98": [7.17, 0.12, 0.64], "Si99": [3.39, 0.25, 3.37], "Si100": [0.43, 0.3, 4.22], "Si101": [3.54, 2.79, 4.89], "Si102": [10.03, 8.44, 3.06], "Si103": [8.55, 6.32, 1.54], "Si104": [0.7, 2.42, 0.31], "Si105": [5.05, 2.54, 7.3], "Si106": [9.27, 5.8, 9.52], "Si107": [8.68, 0.1, 9.11], "Si108": [9.56, 8.53, 10.86], "Si109": [7.42, 9.37, 4.25], "Pd110": [8.14, 5.13, 6.73]}}, "gap_in_hse06_ev": 4.23, "gap_in_r2scan_ev": 3.28, "levels": [{"charges": "+1/0", "above_valence_edge_in_hse06_ev": -0.12, "below_conduction_edge_in_hse06_ev": 4.36, "above_valence_edge_in_r2scan_ev": -0.19, "notes_on_hse06": ["Here it lies below the valence edge, so charge +1 is at best metastable.", "Here a carrier lies mainly on the film's atoms beyond the defect's first neighbours at charge +1 and 0, in a trap that the film has anyway or that the defect made."]}, {"charges": "0/−1", "above_valence_edge_in_hse06_ev": 0.75, "below_conduction_edge_in_hse06_ev": 3.49, "above_valence_edge_in_r2scan_ev": -0.12, "notes_on_hse06": ["Here a carrier lies mainly on the film's atoms beyond the defect's first neighbours at charge 0, in a trap that the film has anyway or that the defect made."]}, {"charges": "−1/−2", "above_valence_edge_in_hse06_ev": 1.4, "below_conduction_edge_in_hse06_ev": 2.83, "above_valence_edge_in_r2scan_ev": 0.61}], "vertical_levels": [{"from_charge": "−1", "to_charge": "−2", "above_valence_edge_in_hse06_ev": 2.56, "below_conduction_edge_in_hse06_ev": 1.67}], "states_in_hse06": [{"charge": "+1", "unpaired_electrons": 1, "carriers": "some trapped elsewhere in the film", "formation_energy_in_r2scan_ev": 8.28, "correction_included_in_hse06_ev": 0.43, "bonds_of_the_added_Pd": "N at 1.85, O at 1.94, N at 1.96, N at 2.04 Å", "atoms_with_most_spin": [{"atom": "N36", "spin": -0.84, "from_the_added_atom_angstrom": 6.5, "bonds": "Si at 1.72, Si at 1.73 Å"}, {"atom": "Pd110", "spin": 0.71}, {"atom": "N35", "spin": 0.43, "from_the_added_atom_angstrom": 2.0, "bonds": "Si at 1.75, Si at 1.78, Pd at 1.96 Å"}, {"atom": "N3", "spin": 0.37, "from_the_added_atom_angstrom": 1.9, "bonds": "Si at 1.75, Si at 1.75, Pd at 1.85 Å"}], "other_minima": [{"uncorrected_energy_over_this_in_hse06_ev": 0.0, "unpaired_electrons": 3}, {"uncorrected_energy_over_this_in_hse06_ev": 0.09, "unpaired_electrons": 1}, {"uncorrected_energy_over_this_in_hse06_ev": 0.09, "unpaired_electrons": 3}], "unpaired_electrons_tried_in_either_method": [1, 3, 5], "starts": {"HSE06": 8, "r²SCAN": 18}, "largest_force_ev_per_angstrom": 0.025, "relaxed_positions_of_atoms_that_moved_over_0.15_angstrom": {"N3": [7.06, 5.56, 5.3], "N34": [8.08, 4.9, 8.77], "N35": [9.64, 6.17, 5.92], "N40": [7.25, 3.34, 10.85], "N43": [5.75, 3.06, 8.82], "O53": [9.25, 1.55, 6.52], "O55": [7.47, 1.32, 1.56], "O58": [7.37, 3.46, 6.65], "O62": [6.59, 7.02, 7.92], "Si77": [10.49, 3.01, 3.1]}}, {"charge": "0", "unpaired_electrons": 2, "carriers": "some trapped elsewhere in the film", "lowest_of_the_charges_tried_at_fermi_levels": "below 0.75 eV", "formation_energy_in_r2scan_ev": 8.09, "bonds_of_the_added_Pd": "N at 1.90, O at 1.98, N at 1.99, O at 2.15, N at 2.16 Å", "atoms_with_most_spin": [{"atom": "N36", "spin": 0.84, "from_the_added_atom_angstrom": 7.0, "bonds": "Si at 1.72, Si at 1.73 Å"}, {"atom": "Pd110", "spin": 0.56}, {"atom": "N35", "spin": 0.25, "from_the_added_atom_angstrom": 2.2, "bonds": "Si at 1.69, Si at 1.72, Pd at 2.16 Å"}], "other_minima": [{"uncorrected_energy_over_this_in_hse06_ev": 0.85, "unpaired_electrons": 0, "carriers": "on or beside the defect"}, {"uncorrected_energy_over_this_in_hse06_ev": 0.89, "unpaired_electrons": 0, "carriers": "on or beside the defect"}, {"uncorrected_energy_over_this_in_hse06_ev": 0.98, "unpaired_electrons": 4}], "unpaired_electrons_tried_in_either_method": [0, 2, 4], "starts": {"HSE06": 4, "r²SCAN": 22}, "largest_force_ev_per_angstrom": 0.035, "relaxed_positions_of_atoms_that_moved_over_0.15_angstrom": {"N3": [7.03, 5.62, 5.24], "N34": [8.04, 4.91, 8.88], "N35": [9.56, 6.05, 5.94], "N40": [7.23, 3.32, 10.88], "O53": [9.27, 1.38, 6.5], "O55": [7.43, 1.31, 1.54], "O58": [7.77, 3.5, 6.48], "O62": [6.68, 7.03, 7.9], "Si97": [6.64, 4.41, 9.63], "Pd110": [7.77, 5.42, 6.98]}}, {"charge": "−1", "unpaired_electrons": 1, "carriers": "on or beside the defect", "lowest_of_the_charges_tried_at_fermi_levels": "above 0.75 eV and below 1.40 eV", "formation_energy_in_r2scan_ev": 7.97, "correction_included_in_hse06_ev": 0.14, "bonds_of_the_added_Pd": "N at 1.90, O at 1.98, N at 1.99, O at 2.16, N at 2.17 Å", "atoms_with_most_spin": [{"atom": "Pd110", "spin": 0.55}, {"atom": "N35", "spin": 0.26, "from_the_added_atom_angstrom": 2.2, "bonds": "Si at 1.70, Si at 1.73, Pd at 2.17 Å"}], "other_minima": [{"uncorrected_energy_over_this_in_hse06_ev": 0.09, "unpaired_electrons": 1}, {"uncorrected_energy_over_this_in_hse06_ev": 0.93, "unpaired_electrons": 3}], "unpaired_electrons_tried_in_either_method": [1, 3], "starts": {"HSE06": 3, "r²SCAN": 18}, "largest_force_ev_per_angstrom": 0.011, "relaxed_positions_of_atoms_that_moved_over_0.15_angstrom": {"N3": [7.03, 5.61, 5.25], "N34": [8.05, 4.92, 8.88], "N35": [9.57, 6.06, 5.93], "N40": [7.24, 3.32, 10.89], "O55": [7.41, 1.31, 1.57], "O58": [7.77, 3.49, 6.49], "O62": [6.68, 7.03, 7.9], "Si97": [6.65, 4.4, 9.64], "Pd110": [7.78, 5.42, 6.98]}}, {"charge": "−2", "unpaired_electrons": 0, "carriers": "on or beside the defect", "lowest_of_the_charges_tried_at_fermi_levels": "above 1.40 eV", "formation_energy_in_r2scan_ev": 8.58, "correction_included_in_hse06_ev": 0.75, "bonds_of_the_added_Pd": "N at 1.93, N at 2.01, N at 2.05, O at 2.06, O at 2.35, Si at 2.43 Å", "unpaired_electrons_tried_in_either_method": [0, 2], "starts": {"HSE06": 1, "r²SCAN": 14}, "largest_force_ev_per_angstrom": 0.049, "relaxed_positions_of_atoms_that_moved_over_0.15_angstrom": {"N3": [7.1, 5.74, 5.26], "N4": [8.94, 7.42, 9.68], "N8": [6.48, 8.07, 3.5], "N13": [9.32, 5.26, 0.41], "N22": [5.29, 5.44, 10.12], "N27": [8.03, 1.54, 8.7], "N30": [7.72, 9.44, 8.02], "N34": [8.1, 5.04, 8.89], "N35": [9.58, 6.02, 6.01], "N43": [5.79, 2.98, 8.77], "O48": [6.23, 7.68, 8.99], "O51": [3.89, 7.11, 8.13], "O53": [9.28, 1.48, 6.49], "O55": [7.36, 1.3, 1.56], "O58": [7.56, 3.51, 6.49], "O62": [5.96, 5.38, 7.8], "O63": [6.75, 9.35, 1.24], "Si72": [7.77, 7.75, 8.47], "Si82": [6.24, 4.28, 4.91], "Si83": [5.99, 6.75, 4.53], "Si91": [5.21, 6.44, 8.77], "Si106": [9.39, 5.72, 9.66], "Pd110": [7.83, 5.78, 7.04]}}]}